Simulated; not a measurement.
{"material": "Nb₃Sn on CdSe(0001)", "family": "metallic compounds on III–V and II–VI semiconductors", "design": {"semiconductor": "CdSe", "face": "(0001)", "contact": "Nb3Sn"}, "name": "Nb₃Sn on CdSe(0001)", "semiconductor": "CdSe", "semiconductor_face": "(0001)", "contact": "Nb3Sn", "contact_structure": "relaxed from COD 1523423", "contact_space_group": "Pm-3n", "spin": "none, so any magnetic order is left out", "terminating_element": null, "segregated_element": null, "method": "Periodic cells of alternating semiconductor and contact, each with two interfaces and its own orientation of the contact, which takes the strain. The learned potential PET-MAD chose each cell's endings and arrangement. Our DFT code then relaxed all but the semiconductor's middle in r²SCAN (PAW, 480 eV). A barrier joins r²SCAN's Fermi level to the bulk's HSE06 band edges through the electrostatic potential in that middle, with spin–orbit coupling in the valence edge. It is the named face's, and the interface energy is the mean of that face's and the opposite one's. The interface energy is against the bulk semiconductor and the strained contact, whose strain energy is the learned potential's, at the chemical potentials given, which are in the middle of any range that is left free, and against the pure element for any added atoms. That with no reservoir has each cell at the potentials that favour it least, of those that the two crystals allow. A relaxation has settled once its forces are under 0.12 eV/Å and the next step promises under 0.03 eV, or once they are under 0.35 eV/Å and two steps have gained under 0.03 eV.", "check_against_measurements": {"summary": "This method failed its comparison with measurements on such contacts. Against 47 published barriers of cleanly laid contacts on III–V crystals, nearly all pure metals and two on an antimony-covered face, it was 0.30 eV off (root mean square), and 0.19 eV too low on average. The difference between two contacts on one crystal was 0.22 eV off, which is worse than the 0.17 eV of predicting none, though the difference between two semiconductors under one metal did beat that. These compounds, the ordered alloys and interface energies are unchecked. So these values are this method's, and aren't known to be a real contact's.", "properties": {}}, "notes": ["with one cell, the barrier is that of the arrangement found, and another search could give a different one", "on this polar face the barrier is rough, as the potential's slope in the semiconductor's middle is followed in a straight line to the face", "every interface is clean and at 0 K; the search lets the outer 3 to 4 Å of each crystal mix, which for a reactive metal can take up most or all of the contact, as that may be only 11 Å thick", "the search is short and can miss the lowest arrangement, and the barriers have no image lowering or band bending", "the k-mesh is shifted to leave out the zone's centre, so states at a band's very edge aren't sampled; a negative barrier means that the Fermi level lies in the band, and its size is rough", "VASP supplied the band edges' small steps from the k-mesh to the true extrema, and the spin–orbit shift", "the search could add or remove outer atoms, so the element that meets the contact needn't be the one that usually ends this face", "the comparison with measurements above has no II–VI crystal; in a separate one, electron barriers on ZnS, ZnTe and CdTe were nearly 0.4 eV too low"], "caution": "Some of these results are doubtful; see the notes after them.", "electron_barrier_eV": -0.35, "hole_barrier_eV": 1.77, "hse06_band_gap_eV": 1.41, "interface_energy_J_per_m2": 0.19, "interface_energy_with_no_reservoir_J_per_m2": 0.93, "values_are": "means over the cells", "cells_without_a_result": 0, "barrier_standard_error_eV": 0.14, "barrier_standard_error_is": "from the 0.14 eV by which such a contact's cells usually scatter", "chemical_potentials_against_the_elements_eV": {"Cd": -0.76, "Se": -0.76, "Nb": -0.17, "Sn": -0.51}, "cells": [{"contact_face": "(111)", "contact_strains_percent": [0.4, 0.4], "area_angstrom2": 49.1, "formula": "Cd20Nb31Se25Sn9", "electron_barrier_eV": -0.35, "hole_barrier_eV": 1.77, "interface_energy_J_per_m2": 0.19, "rough_electron_barrier_at_the_opposite_face_eV": 0.62, "depth_of_the_deepest_atom_whose_bonding_differs_from_the_bulks_angstrom": 3.7, "k_mesh": [4, 4, 1], "largest_force_eV_per_angstrom": 0.078, "relaxation_settled": true, "thickest_mixed_layer_angstrom": 0.0, "contact_atoms": 40, "contact_atoms_over_3.6_angstrom_from_the_semiconductors": 26, "structure_from_the_learned_potential": {"lattice_angstrom": [[0.0, 7.528, 0.0], [-6.519, -3.764, 0.0], [-0.942, -1.909, 41.24]], "species": ["Nb", "Nb", "Nb", "Sn", "Nb", "Nb", "Nb", "Sn", "Nb", "Nb", "Nb", "Se", "Se", "Cd", "Se", "Cd", "Se", "Se", "Se", "Cd", "Cd", "Cd", "Se", "Se", "Se", "Cd", "Cd", "Cd", "Se", "Se", "Se", "Cd", "Cd", "Cd", "Se", "Se", "Se", "Cd", "Cd", "Cd", "Se", "Se", "Se", "Cd", "Cd", "Cd", "Se", "Se", "Se", "Cd", "Cd", "Cd", "Se", "Se", "Se", "Se", "Nb", "Nb", "Nb", "Nb", "Sn", "Nb", "Nb", "Nb", "Sn", "Nb", "Nb", "Nb", "Sn", "Nb", "Nb", "Nb", "Sn", "Nb", "Nb", "Nb", "Sn", "Nb", "Nb", "Nb", "Sn", "Nb", "Nb", "Nb", "Sn"], "cartesian_positions_angstrom": [[-2.256, 5.708, -17.019], [-0.552, 2.843, -16.905], [-5.434, 1.913, -16.894], [-2.724, 0.89, -16.192], [-3.196, 3.67, -15.575], [-4.922, -0.972, -15.338], [-0.029, 0.14, -15.247], [-0.704, 4.928, -14.763], [-1.185, 2.18, -14.016], [-4.412, 1.744, -13.986], [-2.789, -0.8, -13.708], [-4.47, 4.382, -13.495], [-5.524, -0.312, -12.787], [-0.38, 7.13, -12.054], [-2.692, 1.42, -12.085], [-2.344, 5.038, -11.381], [-6.472, 3.753, -9.461], [-4.318, -0.034, -9.422], [-2.17, 3.796, -9.137], [-6.396, -1.234, -8.444], [-2.182, 6.413, -8.362], [-4.372, 2.386, -8.439], [-6.519, -1.255, -5.757], [-2.173, 6.273, -5.757], [-4.346, 2.509, -5.757], [-4.346, 0.0, -4.877], [0.0, 0.0, -4.877], [-2.173, 3.764, -4.877], [-4.346, 0.0, -2.212], [0.0, 0.0, -2.212], [-2.173, 3.764, -2.212], [-6.519, -1.255, -1.332], [-2.173, 6.273, -1.332], [-4.346, 2.509, -1.332], [-6.519, -1.255, 1.332], [-2.173, 6.273, 1.332], [-4.346, 2.509, 1.332], [-4.346, 0.0, 2.212], [0.0, 0.0, 2.212], [-2.173, 3.764, 2.212], [-4.346, 0.0, 4.877], [0.0, 0.0, 4.877], [-2.173, 3.764, 4.877], [-6.519, -1.255, 5.757], [-2.173, 6.273, 5.757], [-4.346, 2.509, 5.757], [-6.569, -1.327, 8.453], [-2.243, 6.262, 8.37], [-4.312, 2.529, 8.534], [-0.07, -0.094, 9.245], [-4.42, -0.012, 9.218], [-2.146, 3.804, 9.438], [-0.589, 4.956, 11.367], [-3.87, -0.849, 11.795], [-0.784, 0.693, 12.267], [-3.855, 3.212, 12.37], [-1.303, 3.088, 12.843], [-1.948, 5.963, 13.475], [-5.202, -2.105, 13.63], [-3.935, 0.938, 13.671], [-5.912, 2.751, 14.651], [-3.084, 3.842, 14.957], [-1.574, 0.945, 14.986], [-6.347, -0.089, 15.129], [-3.656, -0.971, 15.887], [-5.858, -2.788, 16.649], [-4.145, 1.831, 16.636], [-1.059, 5.6, 16.7], [-1.526, 2.801, 17.383], [-5.339, -0.041, 18.153], [-2.056, 0.012, 18.172], [-3.667, 4.689, 18.18], [-5.849, 2.797, 18.915], [0.116, 1.864, 19.696], [-3.136, 1.864, 19.697], [-1.516, 4.689, 19.709], [-3.693, -0.956, 20.469], [-0.964, -0.02, 21.223], [-4.232, 3.75, 21.233], [-5.863, 0.928, 21.235], [-1.502, 2.803, 22.008], [-2.041, 5.645, 22.765], [-5.315, -1.916, 22.777], [-3.7, 0.929, 22.766], [-5.887, 2.803, 23.535]]}, "structure_relaxed_in_r2scan": {"lattice_angstrom": [[0.0, 7.528, 0.0], [-6.519, -3.764, 0.0], [-0.916, -1.915, 41.205]], "species": ["Nb", "Nb", "Nb", "Sn", "Nb", "Nb", "Nb", "Sn", "Nb", "Nb", "Nb", "Se", "Se", "Cd", "Se", "Cd", "Se", "Se", "Se", "Cd", "Cd", "Cd", "Se", "Se", "Se", "Cd", "Cd", "Cd", "Se", "Se", "Se", "Cd", "Cd", "Cd", "Se", "Se", "Se", "Cd", "Cd", "Cd", "Se", "Se", "Se", "Cd", "Cd", "Cd", "Se", "Se", "Se", "Cd", "Cd", "Cd", "Se", "Se", "Se", "Se", "Nb", "Nb", "Nb", "Nb", "Sn", "Nb", "Nb", "Nb", "Sn", "Nb", "Nb", "Nb", "Sn", "Nb", "Nb", "Nb", "Sn", "Nb", "Nb", "Nb", "Sn", "Nb", "Nb", "Nb", "Sn", "Nb", "Nb", "Nb", "Sn"], "cartesian_positions_angstrom": [[-2.273, 5.746, -17.009], [-0.543, 2.852, -16.939], [-5.415, 1.978, -16.933], [-2.718, 0.961, -16.239], [-3.196, 3.724, -15.537], [-4.852, -0.893, -15.278], [-0.055, 0.145, -15.209], [-0.627, 4.888, -14.87], [-1.25, 2.2, -13.988], [-4.405, 1.721, -13.995], [-2.519, -0.753, -13.876], [-4.568, 4.444, -13.494], [-5.827, -0.213, -12.768], [-0.351, 7.136, -11.95], [-2.733, 1.316, -12.083], [-2.14, 4.866, -11.604], [-6.491, 3.728, -9.365], [-4.346, -0.067, -9.409], [-2.185, 3.764, -9.228], [-6.444, -1.241, -8.446], [-2.226, 6.329, -8.393], [-4.361, 2.359, -8.447], [-6.519, -1.255, -5.757], [-2.173, 6.273, -5.757], [-4.346, 2.509, -5.757], [-4.346, 0.0, -4.877], [0.0, 0.0, -4.877], [-2.173, 3.764, -4.877], [-4.346, 0.0, -2.212], [0.0, 0.0, -2.212], [-2.173, 3.764, -2.212], [-6.519, -1.255, -1.332], [-2.173, 6.273, -1.332], [-4.346, 2.509, -1.332], [-6.519, -1.255, 1.332], [-2.173, 6.273, 1.332], [-4.346, 2.509, 1.332], [-4.346, 0.0, 2.212], [0.0, 0.0, 2.212], [-2.173, 3.764, 2.212], [-4.346, 0.0, 4.877], [0.0, 0.0, 4.877], [-2.173, 3.764, 4.877], [-6.519, -1.255, 5.757], [-2.173, 6.273, 5.757], [-4.346, 2.509, 5.757], [-6.594, -1.343, 8.439], [-2.292, 6.258, 8.355], [-4.292, 2.527, 8.514], [-0.076, -0.133, 9.13], [-4.467, -0.004, 9.265], [-2.142, 3.822, 9.498], [-0.514, 5.005, 11.326], [-3.888, -0.862, 11.786], [-0.884, 0.725, 12.388], [-3.854, 3.174, 12.394], [-1.242, 3.174, 12.838], [-1.963, 5.937, 13.502], [-5.177, -2.118, 13.647], [-3.94, 0.918, 13.7], [-5.905, 2.723, 14.704], [-3.086, 3.81, 15.016], [-1.578, 0.933, 15.06], [-6.368, -0.106, 15.148], [-3.658, -0.971, 15.902], [-5.869, -2.762, 16.666], [-4.136, 1.809, 16.717], [-1.088, 5.548, 16.7], [-1.519, 2.784, 17.434], [-5.35, -0.028, 18.145], [-2.051, 0.0, 18.194], [-3.665, 4.672, 18.159], [-5.86, 2.811, 18.912], [0.14, 1.874, 19.725], [-3.168, 1.892, 19.689], [-1.539, 4.712, 19.724], [-3.691, -0.933, 20.466], [-0.973, 0.008, 21.196], [-4.199, 3.767, 21.214], [-5.844, 0.939, 21.213], [-1.491, 2.822, 21.999], [-2.003, 5.666, 22.717], [-5.311, -1.88, 22.748], [-3.692, 1.006, 22.772], [-5.863, 2.847, 23.515]]}}], "notes_on_the_results": {"notes": ["in cell 1 the two interfaces together are rich in the semiconductor's anions, as the search could choose among a face's endings and add atoms; a real contact with fewer to draw on could have another barrier", "at electron barriers under 0.16 eV the Fermi level is inside r²SCAN's own conduction band, whose electrons may hold the barrier up", "the search could add or remove atoms at the chemical potentials given, as if from a reservoir, and the interface energy includes what that gained; had the two crystals been their only source, with pure elements left over, the same cells would give 0.93 J/m², or less if those elements reacted in turn", "the calculated gap is 0.2 to 0.4 eV narrower than the measured one"]}, "run_times": ["structure search with the learned potential PET-MAD, 2 runs (85 to 139 atoms): 751 to 1,022 s each on 16 vCPUs (AMD EPYC).", "r²SCAN relaxation in our DFT code (85 atoms): 140 s on 16 vCPUs (AMD EPYC).", "r²SCAN single point in our DFT code (85 atoms): 377 s on 16 vCPUs (AMD EPYC)."]}